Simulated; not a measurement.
{"formula": "CH5S", "space_group": "Cc", "property": "optical response and colour of a metal", "method": {"name": "r²SCAN+rVV10", "program": "dft", "known_error": "In our tests on 21 metals, its reflectance near 633 nm missed the measured one by 4 percentage points in the median, but by 19 to 28 in copper, TiN and AuAl₂, and in an earlier test by 38 in VN."}, "notes": ["The spectrum is that of independent particles, without local fields or spin–orbit coupling. The free electrons' damping isn't calculated, but taken as 0.1 eV. The transitions between bands are smeared by 0.1 eV, and their lifetimes, which would smooth peaks and dips, are left out.", "The lowest plasmon is taken as the first energy at which ε₁ rises through zero with an ε₂ under 2, or under 5 if that zero is sharp. The strongest peak of energy loss can lie far higher."], "caution": "Some of these results are doubtful; see the notes after them.", "structure": {"cell": {"a": 7.581, "b": 10.286, "c": 4.641, "beta": 120.52}, "sites": [["C", "4a", 0, 0.1447, 0], ["H", "4a", 0.0262, 0.2005, 0.2178], ["H", "4a", 0.117, 0.1689, 0.9386], ["H", "4a", 0.1552, 0.4081, 0.5853], ["H", "4a", 0.3495, 0.3317, 0.2885], ["H", "4a", 0.5083, 0.4588, 0.5549], ["S", "4a", 0.4811, 0.0219, 0.9419]], "relaxed_in": "r²SCAN+rVV10", "starting_structure": "a calculated one from the Alexandria database"}, "values": {"unscreened_plasma_energy_of_free_electrons_eV": 3.34, "least_unscreened_plasma_energy_over_polarisations_eV": 0.01, "polarisation_of_plasmon_and_onset": "in the direction in which the crystal conducts best", "lowest_plasmon_eV": 3.55, "interband_onset_eV": null, "width_of_clear_window_above_plasmon_eV": 1.53, "reflectance_percent": {"450 nm": 20, "550 nm": 35, "633 nm": 35, "650 nm": 35}, "permittivity_at_633_nm": {"ε1": -0.48, "ε2": 0.15}, "interband_ε2": {"0.5 eV": 0.02, "0.75 eV": 0.01, "1 eV": 0.0, "1.25 eV": 0.0, "1.5 eV": 0.0, "2 eV": 0.0, "3 eV": 0.3, "5 eV": 0.33}, "plasmonic_quality_−ε1/ε2_at_633_nm": 3.2, "colour_CIELAB": {"L*": 66, "a*": -7, "b*": 16, "C*": 17}, "sunlight_absorbed_by_an_opaque_piece_percent": 67, "daylight_through_a_10_nm_film_percent": 87, "width_of_hyperbolic_range_eV": 2.71, "absorption_of_a_small_sphere_in_water_um2_per_um3": {"400 to 700 nm": 33, "700 to 1350 nm": 0.48}, "mean_interband_ε2_from_800_to_2500_nm": 0.01}, "ground_state": {"method": "r²SCAN+rVV10", "program": "dft", "energy_above_hull_meV_per_atom": 53, "magnetic_order": "none"}, "notes_on_the_results": {"notes": ["A reflectance is a flat surface's at normal incidence, and the colour is that of its mirror reflection in daylight. They and ε are means over polarisations. The film is free-standing, and the sunlight is AM1.5G. The sphere is far smaller than the wavelength, and a value for a range is a mean over photon energy.", "The crystal is so anisotropic that the film is calculated from the whole tensor of ε, and not from its mean. The film's value is the daylight that passes through flat grains which are much wider than the wavelength, averaged over all their orientations, for unpolarised light that falls face on. A single crystal 10 nm thick would pass 61 to 99%, depending on its orientation. A film whose grains are far smaller than its thickness would pass 79%, by Bruggeman's effective medium. We haven't tested either model of the grains against a measured film, and grains of a size between them can give a value outside both.", "The free electrons' plasma energy is 3.34 eV (5.8 along c, 0.0 along b and 0.0 perpendicular to the bc plane). The plasmon is given for light polarised in the direction in which the crystal conducts best. With the transitions between bands, the lowest plasmon lies at 3.55 eV, where that polarisation's ε₁ rises through zero and ε₂, with the free electrons' part, is 0.65.", "Up to 8 eV, the mean ε₂ of the transitions between bands has local peaks of 0.32 at 2.9 eV, 4.2 at 5.6 eV and 0.62 at 6.7 eV. For light polarised in the direction in which the crystal conducts best, the ε₂ of the transitions between bands is already over 1 at 0.3 eV, the lowest energy that is looked at, so no onset is given. But it falls under 1 higher up. Counting only energies below 5 eV, it stays there longest from 0.31 eV, and that stretch ends at 5.09 eV. It stays under 1 from the plasmon up to 5.09 eV, which is a clear window of 1.53 eV.", "At 633 nm, by axis, ε is −6.5 + 0.44i along c, 2.5 + 0.01i along b and 2.6 + 0.00i perpendicular to the bc plane. Depending on the polarisation, the reflectance runs from 5 to 95%, a contrast of 90 points.", "Between 0.5 and 5 eV, a small sphere of it in water absorbs with its most prominent peak at 2.33 eV, where its cross-section for each volume is 316 μm² per μm³ and ε is −3.5 + 0.26i for the polarisation that absorbs most. The sphere's plasmon needs ε₁ near −3.5 and a small ε₂.", "From 0.3 eV, the lowest energy that is looked at, to 3.01 eV the crystal is hyperbolic: ε₁ is negative for one polarisation and positive for another, and in both larger in size than ε₂. The loss matters least at 1.95 eV, where ε is −6.6 + 0.45i along c and 2.6 + 0.00i perpendicular to the bc plane. Its upper end is set by the negative ε₁, and just beyond it ε is −0.98 + 0.98i along c. The next widest such range is from 5.76 to 6.12 eV.", "Local fields would change ε most for light polarised perpendicular to its chains. Its free electrons move almost only along one direction. Such a metal often opens a gap by a Peierls distortion, which needs a larger cell or less symmetry than the relaxation allows.", "The remaining notes are on the crystal's structure and ground state.", "The ground state's bands, in r²SCAN+rVV10, touch or overlap only slightly, and that functional can close a real gap."]}, "run_times": {"this_property": ["r²SCAN+rVV10 single point with independent-particle optics (14 atoms, 420 k-points, 210-point k-mesh for the optics, 68 bands, k·p interpolation between the k-points): 32 s on 16 vCPUs (Intel Xeon)."]}}